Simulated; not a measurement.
{"formula": "La5In2Ge", "space_group": "Pbam", "property": "optical response and colour of a metal", "method": {"name": "r²SCAN", "program": "dft", "known_error": "In our tests on 21 metals, its reflectance near 633 nm missed the measured one by 4 percentage points in the median, but by 19 to 28 in copper, TiN and AuAl₂, and in an earlier test by 38 in VN."}, "notes": ["The spectrum is that of independent particles, without local fields or spin–orbit coupling. The free electrons' damping isn't calculated, but taken as 0.1 eV. The transitions between bands are smeared by 0.1 eV, and their lifetimes, which would smooth peaks and dips, are left out.", "A reflectance is a flat surface's at normal incidence, and the colour is that of its mirror reflection in daylight. They and ε are means over polarisations. The film is free-standing and has that mean ε, and the sunlight is AM1.5G. The sphere is far smaller than the wavelength, and a value for a range is a mean over photon energy.", "r²SCAN misplaces the f levels of La, so the transitions from or to them are unreliable.", "The lowest plasmon is taken as the first energy at which ε₁ rises through zero with an ε₂ under 2, or under 5 if that zero is sharp. The strongest peak of energy loss can lie far higher. Over 8 eV ε₁ often grazes zero, so the plasmon can be many eV wide, and another zero could have counted. Its energy hasn't been tested against measurement."], "structure": {"cell": {"a": 7.004, "b": 13.509, "c": 5.381}, "sites": [["La", "2a", 0, 0, 0], ["La", "4g", 0.1441, 0.2834, 0], ["La", "4h", 0.1469, 0.586, 0.5], ["In", "4h", 0.1027, 0.8445, 0.5], ["Ge", "2c", 0, 0.5, 0]], "relaxed_in": "r²SCAN", "starting_structure": "a calculated one from the Alexandria database"}, "values": {"unscreened_plasma_energy_of_free_electrons_eV": 1.95, "least_unscreened_plasma_energy_over_polarisations_eV": 1.55, "polarisation_of_plasmon_and_onset": "along c", "lowest_plasmon_eV": 11.74, "interband_onset_eV": null, "reflectance_percent": {"450 nm": 51, "550 nm": 55, "633 nm": 56, "650 nm": 56}, "permittivity_at_633_nm": {"ε1": -2.1, "ε2": 21}, "interband_ε2": {"0.5 eV": 61, "0.75 eV": 45, "1 eV": 42, "1.25 eV": 31, "1.5 eV": 26, "2 eV": 21, "3 eV": 12, "5 eV": 6.1}, "plasmonic_quality_−ε1/ε2_at_633_nm": 0.1, "colour_CIELAB": {"L*": 79, "a*": 0, "b*": 3, "C*": 3}, "sunlight_absorbed_by_an_opaque_piece_percent": 42, "daylight_through_a_10_nm_film_percent": 25, "width_of_hyperbolic_range_eV": 0.0, "absorption_of_a_small_sphere_in_water_um2_per_um3": {"400 to 700 nm": 17, "700 to 1350 nm": 5.1}, "mean_interband_ε2_from_800_to_2500_nm": 39}, "ground_state": {"method": "r²SCAN", "program": "dft", "energy_above_hull_meV_per_atom": 44, "magnetic_order": "none"}, "notes_on_the_results": {"notes": ["The free electrons' plasma energy is 1.95 eV (1.5 along a, 1.6 along b and 2.5 along c). The plasmon is given for light polarised along c, where the crystal conducts best. That polarisation's ε₁ first rises through zero at 0.56 eV, but with an ε₂ of 48 that is too damped to count as a plasmon. The lowest zero that is sharp, or has little loss, is the plasmon at 11.74 eV.", "For light polarised along c, the ε₂ of the transitions between bands is already over 1 at 0.3 eV, the lowest energy that is looked at, so no onset is given. A clear window, in which it stays under 1 just above the plasmon, is looked for only where the plasmon lies under 5 eV.", "At 633 nm, depending on the polarisation, it reflects 60% along a, 55% along b and 54% along c, a contrast of 5 points by the unrounded values.", "The absorption of a small sphere of it in water has no strong, clear peak between 0.5 and 5 eV, but rises to 80 μm² per μm³ by 5 eV. The sphere's plasmon needs ε₁ near −3.5 and a small ε₂.", "From 1.02 eV to 1.44 eV, ε₁ is negative for one polarisation and positive for another, and that is the widest of several such stretches. But to count as hyperbolic it has to be larger in size than ε₂ in both, and no such range is 0.05 eV wide. Within that stretch it comes nearest at 1.16 eV, where ε is −2.1 + 35i along a, 5.3 + 34i along b and −4.6 + 33i along c."]}, "run_times": {"this_property": ["r²SCAN single point with independent-particle optics (16 atoms, 126 k-points, 63-point k-mesh for the optics, 352 bands, k·p interpolation between the k-points): 98 s on 16 vCPUs (AMD EPYC)."]}}